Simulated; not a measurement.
{"formula": "Au2Sb3Xe2F19", "space_group": "P-1", "property": "orbital make-up of the electronic states", "method": {"name": "r²SCAN+rVV10, with Löwdin's projections of the states", "program": "our DFT code", "known_error": "In our tests on 61 crystals, our DFT code and VASP agreed within 0.05 eV on a centre and 1 point on a share nine times in ten, but another choice of orbitals often changes a share by 10 to 60% of itself, and typically moves a centre by 0.1 eV, or by 0.3 for an early metal's d and 0.7 for a metal's p."}, "notes": ["Our DFT code projects the states on free atoms' orbitals, made orthogonal by Löwdin's method, and our own script averages over energy, so counts and shares are approximate.", "A shell's centre is the mean energy of the middle 80% of its filled states, over all its element's atoms, and its marks are the means around their 10% and 90% points. Its count includes its share of the bonds, so a formally empty shell has one too.", "What a shell has below the lowest energy that is counted, as in the 2s bands of N, O and F, is left out, so its count can be short.", "Energies are from the valence-band top, and states are counted down to −12 eV, or −17 for Sb 5s. A shell may have gaps between its marks, so its centre is a mean and needn't be a level. Weight in a distant band can pull a mark far out, and the centre too.", "The shares of the highest filled and the lowest empty state are means over any states that are degenerate with them. Those within 0.3 eV can differ, since a flatter band nearby can outweigh that state.", "The rest of the states lies in shells that aren't named, such as most elements' outer s, or in no orbital, as between the atoms. Most metals' empty p shells aren't projected on, so their neighbours' counts and shares take in part of that weight.", "These states are calculated without spin–orbit coupling, which would split Au 5d, Sb 5p and Xe 5p."], "caution": "The crystal's structure or ground state is in some doubt; see the notes after the results.", "structure": {"cell": {"a": 6.37, "b": 8.586, "c": 9.074, "alpha": 98.62, "beta": 100.2, "gamma": 112.44}, "sites": [["Au", "2i", 0.0332, 0.7168, 0.6507], ["Sb", "1a", 0, 0, 0], ["Sb", "2i", 0.4729, 0.247, 0.6165], ["Xe", "2i", 0.2537, 0.6197, 0.8656], ["F", "1g", 0, 0.5, 0.5], ["F", "2i", 0.0311, 0.9523, 0.7898], ["F", "2i", 0.1419, 0.2413, 0.0206], ["F", "2i", 0.1577, 0.2408, 0.5479], ["F", "2i", 0.2269, 0.7442, 0.3121], ["F", "2i", 0.2941, 0.0003, 0.0738], ["F", "2i", 0.321, 0.004, 0.5822], ["F", "2i", 0.4006, 0.5081, 0.3487], ["F", "2i", 0.4249, 0.273, 0.816], ["F", "2i", 0.4886, 0.2297, 0.4101]], "relaxed_in": "r²SCAN+rVV10", "starting_structure": "a calculated one from the Materials Project"}, "values": {"filled_shells": {"Au 5d": {"electrons_per_atom": 9.3, "centre_eV": -2.11, "lower_mark_eV": -5.1, "upper_mark_eV": -0.7}, "Sb 5s": {"electrons_per_atom": 0.6, "centre_eV": -8.76, "lower_mark_eV": -8.9, "upper_mark_eV": -7.9}, "Sb 5p": {"electrons_per_atom": 0.8, "centre_eV": -5.45, "lower_mark_eV": -6.4, "upper_mark_eV": -3.6}, "Xe 5p": {"electrons_per_atom": 5.6, "centre_eV": -2.27, "lower_mark_eV": -4.3, "upper_mark_eV": -1.0}, "F 2p": {"electrons_per_atom": 5.6, "centre_eV": -3.53, "lower_mark_eV": -6.0, "upper_mark_eV": -2.2}}, "shares_within_0.3_eV_of_the_valence_band_top_percent": {"Au 5d": 57, "Xe 5p": 18, "F 2p": 17, "the rest": 7}, "shares_within_0.3_eV_of_the_conduction_band_bottom_percent": {"Au 5d": 52, "F 2p": 25, "Xe 5p": 18, "the rest": 3}, "shares_of_the_highest_filled_state_percent": {"Au 5d": 56, "Xe 5p": 18, "F 2p": 18, "the rest": 7}, "shares_of_the_lowest_empty_state_percent": {"Au 5d": 52, "F 2p": 24, "Xe 5p": 19, "Sb 5s": 1, "Sb 5p": 1, "the rest": 4}}, "ground_state": {"method": "r²SCAN+rVV10", "program": "our DFT code", "energy_above_hull_meV_per_atom": 1, "magnetic_order": "none"}, "notes_on_the_results": {"notes": ["The remaining notes are on the crystal's structure and ground state.", "In our tests on compounds of Rh, Ir, Pd, Pt or Au with oxygen or a halogen, so narrow a gap in r²SCAN+rVV10 was typically 45 to 65% narrower than HSE06's, which may itself be too wide."]}, "run_times": {"this_property": ["Our DFT code, r²SCAN+rVV10 single point with density of states (26 atoms, 80 k-points, 560-point k-mesh for the density of states): 2.3 min on 16 vCPUs (AMD EPYC)."]}}